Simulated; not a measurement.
{"formula": "Ba2Au5Ga", "space_group": "I4mm", "property": "Bader charges", "method": {"name": "r²SCAN, with Bader's analysis of the density", "program": "our DFT code", "known_error": "In our tests on over 100 crystals, our DFT code's and VASP's mean charges of an element differed by 0.01 e in the median, and by about 0.3 e at most, in perchlorates, where our DFT code's match a calculation with all the electrons."}, "notes": ["A Bader charge is not an oxidation state: in a salt it's usually smaller, and in an alloy it also counts how the atoms share the space.", "Our own script averages the atoms' charges, and gives any maximum of the density on a bond between two like atoms of a non-metal or metalloid to those atoms.", "Electrons between the atoms, as in an electride, count as an atom's unless the density has a maximum there.", "The values leave out spin–orbit coupling."], "structure": {"cell": {"a": 6.622, "c": 9.877}, "sites": [["Ba", "4b", 0, 0.5, 0], ["Au", "2a", 0, 0, 0.0751], ["Au", "8c", 0.2313, 0.2313, 0.2547], ["Ga", "2a", 0, 0, 0.8169]], "relaxed_in": "r²SCAN", "starting_structure": "a calculated one from the Alexandria database"}, "values": {"mean_charges_e": {"Ba": 1.39, "Au": -0.68, "Ga": 0.62}, "mean_basin_volumes_Å3": {"Ba": 27.1, "Au": 29.3, "Ga": 15.9}}, "ground_state": {"method": "r²SCAN", "program": "our DFT code", "energy_above_hull_meV_per_atom": 84, "magnetic_order": "none"}, "run_times": {"this_property": ["Our DFT code, r²SCAN single point with Bader charges (8 atoms, 432 k-points): 38 s on 4 vCPUs (AMD EPYC)."]}}